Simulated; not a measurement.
{"formula": "C7H13N3O3", "space_group": "P2_1", "property": "effective masses", "method": {"name": "r²SCAN+rVV10 without spin–orbit coupling or phonons, as the bare bands' conductivity masses, averaged over each edge's carriers at 300 K", "program": "The DFT code and BoltzTraP2 26.3.1"}, "notes": ["A carrier's mass is the harmonic mean over directions.", "The distance to the next band is the least at one k-point, among the states within 0.1 eV of the edge.", "Values are capped at 50 mₑ. A heavier mass is only rough, and the interpolation's noise can make it far too light.", "Coordinates of k are in the reciprocal axes of the conventional cell.", "The remaining notes are on the crystal's structure and ground state.", "In a crystal of molecules, the gap in r²SCAN+rVV10 was typically 35 to 45% narrower than by G₀W₀ in our tests."], "caution": "Some of these results are doubtful; see the notes after them.", "structure": {"cell": {"a": 7.97, "b": 5.016, "c": 10.943, "beta": 96.65}, "sites": [["C", "2a", 0.0437, 0, 0.1448], ["C", "2a", 0.1148, 0.5505, 0.7929], ["C", "2a", 0.2453, 0.1248, 0.5347], ["C", "2a", 0.2497, 0.3483, 0.629], ["C", "2a", 0.2723, 0.4034, 0.36], ["C", "2a", 0.2722, 0.5246, 0.8868], ["C", "2a", 0.3671, 0.4785, 0.2544], ["H", "2a", 0.0378, 0.8027, 0.1024], ["H", "2a", 0.0173, 0.2347, 0.6741], ["H", "2a", 0.0585, 0.1488, 0.0744], ["H", "2a", 0.1143, 0.0693, 0.5051], ["H", "2a", 0.1553, 0.0056, 0.2126], ["H", "2a", 0.1113, 0.7525, 0.7543], ["H", "2a", 0.2793, 0.4878, 0.1704], ["H", "2a", 0.3079, -0.0501, 0.5789], ["H", "2a", 0.2935, 0.9331, 0.9057], ["H", "2a", 0.4203, 0.6781, 0.2707], ["H", "2a", 0.4403, 0.1041, 0.4144], ["H", "2a", 0.4426, 0.7484, 0.9964], ["H", "2a", 0.4683, 0.3392, 0.2418], ["O", "2a", 0.1429, 0.5231, 0.3823], ["O", "2a", 0.331, 0.3022, 0.9171], ["O", "2a", 0.3693, 0.5063, 0.647], ["N", "2a", 0.1197, 0.357, 0.6955], ["N", "2a", 0.3319, 0.1992, 0.4312], ["N", "2a", 0.3335, 0.7505, 0.9373]], "relaxed_in": "r²SCAN+rVV10", "starting_structure": "a measured one from the Crystallography Open Database"}, "values": {"electron_mass_mₑ": 2.8, "electron_masses_by_direction_mₑ": {"along b": 1.5, "along a": 2.7, "normal to the ab plane": 27}, "electron_density_of_states_mass_mₑ": 3.2, "effective_density_of_conduction_states_at_300_K_per_cm3": 1.4e+20, "conduction_bottom_at": "Γ", "distance_to_the_next_conduction_band_eV": 0.2, "hole_mass_mₑ": 5.6, "hole_masses_by_direction_mₑ": {"along a": 2.8, "along b": 5.8, "normal to the ab plane": "over 50"}, "hole_density_of_states_mass_mₑ": 6.3, "effective_density_of_valence_states_at_300_K_per_cm3": 4e+20, "valence_top_at": "zone-boundary point k = (0, 0, 0.5)", "distance_to_the_next_valence_band_eV": 0.0}, "ground_state": {"method": "r²SCAN+rVV10", "program": "dft", "energy_above_hull_meV_per_atom": 102, "magnetic_order": "none"}, "notes_on_the_results": {"notes": ["Holes, whose edge lies at the zone-boundary point k = (0, 0, 0.5): 2.80 mₑ along a, 5.84 along b and 110 normal to the ab plane, with a harmonic mean of 5.58. Their density-of-states mass, with all bands and valleys, is 6.34 mₑ. At the edge's own wavevector, the next band lies 0.07 eV lower. Among the states within 0.1 eV of the edge, that vertical distance falls to zero.", "The remaining notes are on the crystal's structure and ground state.", "Its volume ends 6% smaller than in the measured structure from which it began. The calculation leaves out thermal and zero-point expansion."], "on_the_method": {"known_error": "We have no test on crystals of molecules or on bands as narrow as its holes', whose masses depend strongly on the functional, and whose real carriers often hop as small polarons."}}, "run_times": {"this_property": ["r²SCAN+rVV10 single point with band energies, 5 runs (52 atoms, 24 k-points): from 22 s (bands at 39 k-points) to 65 s (bands at 258 k-points) on 16 vCPUs (Intel Xeon), summing to 4.1 min.", "BoltzTraP2, band interpolation and Boltzmann transport (52 atoms, 10 bands, 529 irreducible k-points): 7 s on 4 vCPUs (AMD EPYC).", "Together these used 66 vCPU-minutes."]}}